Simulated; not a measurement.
{"formula": "ZnTcF6", "space_group": "P-31c", "property": "refractive index and optical absorption", "method": {"name": "r²SCAN by independent particles, moved to HSE06's gap, without excitons, local fields, phonons or spin–orbit coupling", "program": "dft", "known_error": "We have no test on magnets, and in our tests on 54 other crystals with direct gaps over 1.2 eV, it missed the refractive index measured below the gap by 3% on average."}, "notes": ["In a magnet one shift for all transitions is crude, and those within an ion's own shell, which colour many such crystals, are missing.", "The onsets share the error of HSE06's gap. In our one test on a magnet of a 4d or 5d metal HSE06's gap was about 2 eV wider than the measured one, and in 44 magnetic insulators of 3d metals it missed by 0.7 eV on average.", "The remaining notes are on the crystal's structure and ground state.", "r²SCAN can choose the wrong magnetic order, or give one to a crystal that really has none."], "caution": "Some of these results are doubtful; see the notes after them.", "structure": {"cell": {"a": 4.976, "c": 9.358}, "sites": [["Zn", "2c", "1/3", "2/3", 0.25], ["Tc", "2b", 0, 0, 0], ["F", "12i", 0.0215, 0.3272, 0.1215]], "relaxed_in": "r²SCAN", "starting_structure": "a calculated one from the Alexandria database"}, "values": {"refractive_index_at_long_wavelengths": 1.63, "electronic_permittivity": 2.65, "refractive_index_at_589_nm": 1.65, "refractive_index_at_589_nm_by_polarisation": {"across c": 1.64, "along c": 1.66}, "birefringence_at_long_wavelengths": 0.019, "birefringence_at_589_nm": 0.02, "abbe_number": 47, "onset_of_direct_absorption_at_1_per_μm_eV": 4.49, "onset_above_band_gap_eV": 0.1, "onset_of_direct_absorption_at_10_per_μm_eV": 6.54, "direct_absorption_at_589_nm_per_μm": 0, "efficiency_of_an_ideal_solar_cell_0.5_μm_thick_by_direct_absorption_percent": 0.0}, "ground_state": {"method": "r²SCAN", "program": "dft", "energy_above_hull_meV_per_atom": 6, "magnetic_order": "antiferromagnetic"}, "notes_on_the_results": {"notes": ["Every transition is moved up by 1.64 eV, which makes the least direct gap 4.43 eV, as in HSE06. The band gap in HSE06 is 4.39 eV, and without phonons nothing is absorbed between the two.", "The transition across r²SCAN's least direct gap is forbidden or nearly so: its Kane energy 2|p|²/m is under 0.01 eV. The first transition at that point whose mean Kane energy is 1 eV or more lies 3.06 eV higher.", "The polarisations' onsets lie close together: their spread, from where one reaches 1 per μm to where all do, is 0.06 eV.", "Up to 11 eV, the mean ε₂, smoothed by 0.1 eV, has 5 peaks, of which the lowest in energy and the most prominent are 0.29 at 4.6 eV, 1.4 at 6.7 eV, 3.8 at 7.6 eV and 2.8 at 9.5 eV.", "The order of its spins splits polarisations that the given structure makes alike, so the spread of the onsets is unsure, and the birefringence may owe something to that order.", "The remaining notes are on the crystal's structure and ground state.", "The crystal lies 6 meV per atom above another structure of this formula, one built by analogy with a form of ZnMnF₆, in space group R-3.", "Without a U, the gap in r²SCAN of a compound with moments on an open d shell can be several times too narrow."]}, "run_times": {"this_property": ["HSE06 single point with band energies (32 atoms, 20 k-points, bands at 7 k-points, spin-polarised): 52 s on 16 vCPUs (AMD EPYC).", "r²SCAN single point with independent-particle optics (32 atoms, 128 k-points, 248 bands, k·p interpolation between the k-points, spin-polarised): 2.9 min on 16 vCPUs (Intel Xeon).", "r²SCAN single point with independent-particle optics (32 atoms, 128 k-points, 1 k-point for the optics, 69 empty bands, spin-polarised): 45 s on 16 vCPUs (Intel Xeon).", "Together these used 71 vCPU-minutes."]}}